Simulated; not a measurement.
{"formula": "LaPt2Al", "space_group": "Pnma", "property": "plasma frequency and Fermi velocity", "method": {"name": "r²SCAN", "program": "The DFT code and BoltzTraP2 26.3.1", "known_error": "In our tests on 28 metals, its plasma frequencies missed the measured ones by 13% in the median and were mostly too high, most of all in the magnets Fe and FeSn, at 1.7 and 2.6 times the measured."}, "notes": ["BoltzTraP2 interpolated the bands from 750 irreducible k-points. The sums over the Fermi surface are at 300 K, without spin–orbit coupling. The plasma frequency is Drude's, unscreened. All electrons are taken to have one mean free path λ, which isn't calculated. Correlations that make electrons heavier are left out."], "structure": {"cell": {"a": 7.343, "b": 4.252, "c": 10.651}, "sites": [["La", "4c", 0.1541, 0.25, 0.141], ["Pt", "4c", 0.1359, 0.25, 0.8044], ["Pt", "4c", 0.213, 0.25, 0.4378], ["Al", "4c", 0.4686, 0.25, 0.8991]], "relaxed_in": "r²SCAN", "starting_structure": "a calculated one from the Open Quantum Materials Database"}, "values": {"plasma_frequency_eV": 3.21, "rms_fermi_velocity_1e5_m_per_s": 3.94, "resistivity_times_mean_free_path_1e-16_ohm_m2": 20.3, "lowest_plasma_frequency_eV": 2.87, "highest_plasma_frequency_eV": 3.62, "resistivity_times_mean_free_path_along_best_axis_1e-16_ohm_m2": 16.3, "resistivity_times_mean_free_path_along_worst_axis_1e-16_ohm_m2": 24.9}, "ground_state": {"method": "r²SCAN", "program": "dft", "energy_above_hull_meV_per_atom": 0, "magnetic_order": "none"}, "notes_on_the_results": {"notes": ["The plasma frequency is 3.62 eV along b, 3.08 along a and 2.87 along c, with a root mean square of 3.21. On their own k-mesh, these sums have 0.53 states per eV and atom at the Fermi level.", "The resistivity times λ is 16.3 × 10⁻¹⁶ Ω m² along b, 21.6 along a and 24.9 along c, with a harmonic mean of 20.3."]}, "run_times": {"this_property": ["r²SCAN single point with band energies, 7 runs (16 atoms, 144 k-points): from 15 s (bands at 54 k-points) to 53 s (bands at 750 k-points) on 16 vCPUs (AMD EPYC), summing to 3.8 min.", "BoltzTraP2, band interpolation and Boltzmann transport, 4 runs (16 atoms): from 3 s (8 bands, 54 irreducible k-points) to 7 s (9 bands, 750 irreducible k-points) on 4 vCPUs (AMD EPYC), summing to 18 s.", "Together these used 63 vCPU-minutes."]}}